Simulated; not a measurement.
{"material": "amorphous SiO₂/largely crystalline HfO₂ with an oxide layer of V, at 10.9×10¹⁴ cations/cm²", "family": "thinner and thicker dipole layers between amorphous silica and largely crystalline hafnia", "design": {"dopant": "V", "codopant": null, "share": 50, "cations": 12}, "added_cations_1e14_per_cm2": {"V": 10.88}, "method": "Learned potentials made this structure. NEP89 quenched the two films, and PET-MAD relaxed them, and then, with every mass set to 25 u, melted the middle of the stack at 5000 K, held it at 3200 K for 4.5 ps, cooled it to 1400 K in 9 ps and then to 100 K, and relaxed it. r²SCAN at 500 eV (PAW, Γ point, dipole correction) then relaxed it for up to 12 steps, towards 0.12 eV/Å. Atoms tagged 0 stayed where the potentials put them, and those tagged 2 moved as one body. The undoped stacks' and crystalline oxides' values were calculated beforehand in the DFT code, with the same PAW files. A threshold shift is the vacuum step of a blank, which is the same stack with a layer of HfO₂, less this stack's. Each film's order is measured by the strongest Bragg peak of its outermost 12 cations, which is 1 in a perfect crystal. With only that many atoms, even a glass has a sizeable peak by chance. They are mostly atoms that are held during the melt, so either film can be less ordered nearer the layer. A cell counts only if a chain of bonds to oxygen joins the silica to the hafnia. By our own rule, a bond is within 1.25 times the sum of two covalent radii, or 3.1 Å for Ag, Cd, Hg, Tl, Pb, Bi and Po. This test wasn't applied to the blank's cells, or to those of the check against measurements. The blank's layer has as many cations as this one. What HSE06 adds to the blank is taken from a blank with eight.", "check_against_measurements": "At this dose the method failed its check. With La, Al and Y, mean shifts from the blank were 0.37 V off, where predicting no shift gives 0.29, though the three came out in the measured order. From the stack with no layer, which wasn't the check's zero, they were 0.20 V off. The measured values were interpolated or scaled from other doses, and the other elements and quantities are unchecked at this one. No measured shift was compared for V.", "limits": "There is no silicon channel, gate metal or fixed charge, and the layer was put at the interface by hand. The potentials have no explicit long-range electrostatics. PET-MAD's energies favour large dipoles more than r²SCAN's do, so it probably exaggerates differences between layers. The slab's free faces can set its gap. The melt's height is fixed by an assumed volume for each oxide, which the added thickness mostly repeats.", "zero_of_the_shifts": "The blank only adds HfO₂ to HfO₂, which should shift nothing, yet its vacuum step lies 0.41 ± 0.05 V from that of the stack with no layer, for an unknown cause. So the zero of these shifts is unsure by about that much, and those from the blank were mostly more negative than the measured ones.", "threshold_shift_of_all_cells_V": {"mean": -0.652, "standard_error": 0.079, "cells": 111, "mean_from_the_stack_with_no_layer": -0.259}, "r2SCAN": {"vacuum_step_hafnia_less_silica_eV": -1.345, "slab_gap_eV": 1.898, "highest_filled_state_shares": {"O": 0.95, "Si": 0.0, "Hf": 0.05, "V": 0.0}, "lowest_empty_state_shares": {"O": 0.26, "Si": 0.0, "Hf": 0.03, "V": 0.71}, "threshold_shift_V": -0.525, "largest_force_left_eV_per_angstrom": 0.095, "dopants": {"V": {"effective_coordination_number": 3.87, "oxygen_bond_angstrom": 1.717, "share_of_its_oxygens_on_Si": 0.15, "share_of_its_oxygens_on_Hf": 0.49}}, "strongest_Bragg_peak_of_the_outermost": {"Hf": 1.0, "Si": 0.64}, "fewest_bonds_to_cut_to_part_the_films": 5, "Si_O_Si_bridges": 45, "oxygens_on_one_Si": 6, "O_O_bonds": 0}, "structure_from_the_learned_potentials": {"cell_angstrom": [10.5, 10.5, 32.0], "elements": "O Si Si O Si Si O O O O O O O O Si Si O Si O O Si O Si O O O O O O O O O Si Si Si Si O Si O O O O O O O O O Si Si Si O O Si O Si Si Si O O Si O Si O O O O O O O O Si O O O O Hf O Hf Hf O O Hf O O Hf O O O O O O O O O Hf O O O O Hf Hf O Hf Hf Hf O O Hf O Hf O O Hf Hf Hf O Hf O Hf Hf O Hf O O O O O O O O O O O O Hf O O Hf O O Hf Hf O O V O O O O O V O O O O O O V V O V O O O V V O O O O O O O O V O O V O V O O V O O V", "tags": "001111010100100111101010100001111000001110011111100001000101111000001001212112212111211222221112121212211222212222211212111111122121111222211212111111111111111111111111111111111111111111", "positions_angstrom": [[3.792, 8.636, 7.827], [7.759, 6.128, 6.094], [9.691, 1.19, 9.601], [4.858, 6.682, 12.118], [0.048, 8.754, 9.158], [2.26, 9.574, 11.182], [2.529, 9.743, 5.898], [4.096, 5.144, 10.02], [0.84, 8.974, 7.701], [9.7, 7.346, 9.196], [9.82, 1.981, 8.229], [0.315, 0.647, 6.209], [1.058, 8.77, 10.44], [5.934, 2.507, 5.803], [5.158, 8.145, 8.568], [5.956, 0.357, 12.08], [7.902, 3.546, 12.043], [3.21, 1.053, 9.225], [2.82, 2.173, 10.348], [5.305, 6.587, 8.186], [1.664, 1.836, 11.468], [7.894, 6.068, 7.705], [4.041, 5.357, 11.614], [7.062, 10.428, 5.757], [6.382, 3.149, 9.813], [6.581, 5.103, 5.645], [7.075, 1.338, 7.955], [5.059, 8.904, 5.52], [7.426, 7.683, 5.685], [5.135, 8.299, 10.134], [5.814, 9.257, 12.388], [6.07, 0.594, 10.478], [7.875, 3.434, 10.42], [0.003, 4.905, 6.232], [1.467, 10.311, 6.982], [2.9, 5.617, 6.027], [6.392, 8.9, 7.825], [5.436, 4.038, 6.111], [2.494, 5.388, 12.05], [0.302, 3.92, 16.873], [8.416, 1.906, 10.248], [0.161, 3.307, 6.079], [8.515, 2.015, 5.906], [4.907, 4.231, 12.396], [1.833, 0.342, 12.112], [0.338, 1.666, 10.594], [10.353, 5.104, 12.479], [7.779, 2.436, 13.251], [6.085, 1.63, 9.221], [7.073, 1.446, 6.337], [10.377, 5.223, 7.831], [4.625, 1.343, 8.535], [3.629, 8.592, 6.191], [8.637, 4.752, 9.802], [6.535, 8.962, 6.186], [9.963, 1.967, 6.609], [4.356, 5.309, 8.45], [1.546, 3.004, 12.56], [9.2, 5.596, 5.511], [1.346, 4.598, 12.877], [3.222, 10.162, 10.027], [4.769, 8.236, 11.703], [9.597, 10.082, 9.376], [1.372, 5.433, 5.559], [4.016, 4.548, 5.44], [2.956, 5.472, 7.652], [5.168, 4.098, 7.726], [2.117, 0.875, 8.056], [9.119, 2.361, 14.128], [3.246, 7.139, 5.619], [9.157, 5.873, 8.684], [7.29, 0.99, 12.757], [4.302, 7.488, 26.56], [7.669, 6.408, 22.656], [0.804, 10.302, 26.516], [6.018, 10.267, 22.397], [4.26, 9.314, 22.919], [0.804, 3.682, 25.026], [4.304, 8.934, 25.038], [5.389, 0.457, 20.045], [6.056, 5.097, 24.544], [0.744, 2.699, 21.228], [7.83, 3.849, 22.817], [4.128, 9.868, 17.929], [4.303, 3.681, 25.028], [3.461, 4.291, 20.544], [2.284, 8.418, 16.637], [6.055, 10.347, 24.554], [0.803, 5.048, 26.501], [7.801, 10.302, 26.515], [7.806, 5.049, 26.501], [2.554, 5.096, 24.545], [9.608, 1.552, 20.926], [6.063, 7.998, 18.156], [2.633, 0.073, 22.427], [7.801, 2.244, 26.556], [5.655, 0.752, 15.188], [7.801, 7.489, 26.559], [7.245, 5.768, 13.466], [6.052, 6.344, 26.131], [4.545, 8.967, 19.641], [4.301, 2.242, 26.559], [0.804, 8.936, 25.041], [9.519, 0.151, 22.428], [7.965, 2.731, 20.981], [2.554, 2.567, 24.743], [9.554, 7.821, 24.749], [7.803, 8.935, 25.04], [9.552, 10.348, 24.559], [6.149, 5.108, 22.358], [6.052, 7.821, 24.748], [2.552, 10.348, 24.556], [9.552, 6.342, 26.131], [9.552, 1.1, 26.14], [2.553, 6.344, 26.131], [0.957, 9.189, 22.773], [9.518, 5.188, 22.47], [0.803, 2.244, 26.555], [8.074, 7.886, 21.32], [6.052, 1.096, 26.138], [6.177, 8.735, 20.962], [6.719, 6.058, 18.605], [4.991, 2.272, 17.801], [4.527, 1.272, 22.56], [0.648, 3.975, 22.819], [4.325, 3.872, 22.936], [4.561, 6.349, 22.116], [9.552, 2.569, 24.745], [4.307, 10.3, 26.512], [5.828, 3.097, 21.134], [4.304, 5.048, 26.501], [6.733, 5.367, 20.439], [1.967, 6.528, 21.251], [0.823, 1.178, 22.628], [0.865, 8.205, 20.906], [9.554, 5.096, 24.543], [6.051, 2.568, 24.744], [7.802, 3.683, 25.026], [2.554, 7.822, 24.748], [4.096, 6.974, 19.552], [4.159, 3.91, 16.639], [2.553, 1.099, 26.138], [7.834, 9.229, 22.926], [0.803, 7.488, 26.56], [7.058, 8.988, 17.045], [1.566, 4.906, 14.459], [1.496, 0.261, 17.814], [8.022, 3.051, 16.569], [2.685, 1.901, 21.164], [5.018, 5.177, 15.053], [2.748, 9.907, 16.844], [3.216, 8.593, 12.023], [10.253, 1.635, 16.49], [4.629, 1.053, 12.712], [9.56, 9.329, 20.94], [6.648, 3.174, 14.205], [3.054, 0.118, 15.255], [9.088, 5.739, 13.631], [4.234, 2.787, 21.646], [9.959, 6.939, 21.704], [6.05, 1.298, 18.614], [7.574, 1.13, 22.21], [5.482, 4.898, 17.699], [9.482, 7.23, 13.938], [3.5, 5.982, 20.841], [1.078, 5.254, 16.144], [0.853, 2.584, 19.172], [2.608, 5.231, 16.875], [8.468, 5.834, 17.623], [9.523, 4.059, 20.806], [0.304, 7.633, 19.031], [9.423, 4.848, 15.047], [6.851, 0.16, 17.544], [2.563, 2.594, 17.102], [1.124, 1.975, 17.635], [8.817, 8.594, 17.123], [8.294, 7.411, 19.413], [9.387, 3.009, 15.805], [2.712, 9.364, 20.658], [5.933, 4.684, 13.774], [7.328, 2.275, 19.137], [6.585, 8.701, 15.578], [4.305, 1.164, 14.497], [4.002, 2.788, 14.938], [0.238, 6.636, 16.654], [9.498, 7.23, 17.958]]}, "structure_after_r2SCAN": {"cell_angstrom": [10.5, 10.5, 32.0], "elements": "O Si Si O Si Si O O O O O O O O Si Si O Si O O Si O Si O O O O O O O O O Si Si Si Si O Si O O O O O O O O O Si Si Si O O Si O Si Si Si O O Si O Si O O O O O O O O Si O O O O Hf O Hf Hf O O Hf O O Hf O O O O O O O O O Hf O O O O Hf Hf O Hf Hf Hf O O Hf O Hf O O Hf Hf Hf O Hf O Hf Hf O Hf O O O O O O O O O O O O Hf O O Hf O O Hf Hf O O V O O O O O V O O O O O O V V O V O O O V V O O O O O O O O V O O V O V O O V O O V", "tags": "001111010100100111101010100001111000001110011111100001000101111000001001212112212111211222221112121212211222212222211212111111122121111222211212111111111111111111111111111111111111111111", "positions_angstrom": [[3.792, 8.636, 7.827], [7.759, 6.128, 6.094], [9.712, 1.184, 9.602], [4.928, 6.643, 12.114], [0.072, 8.739, 9.163], [2.299, 9.533, 11.174], [2.529, 9.743, 5.898], [4.136, 5.115, 10.03], [0.84, 8.974, 7.701], [9.702, 7.344, 9.2], [9.82, 1.981, 8.229], [0.315, 0.647, 6.209], [1.098, 8.72, 10.434], [5.934, 2.507, 5.803], [5.158, 8.145, 8.568], [6.05, 0.28, 12.058], [7.998, 3.473, 12.052], [3.215, 1.036, 9.223], [2.825, 2.145, 10.357], [5.305, 6.587, 8.186], [1.678, 1.798, 11.478], [7.894, 6.068, 7.705], [4.126, 5.307, 11.631], [7.062, 10.428, 5.757], [6.392, 3.131, 9.843], [6.581, 5.103, 5.645], [7.075, 1.338, 7.955], [5.059, 8.904, 5.52], [7.426, 7.683, 5.685], [5.15, 8.284, 10.13], [5.907, 9.181, 12.364], [6.084, 0.56, 10.462], [7.9, 3.408, 10.422], [0.003, 4.905, 6.232], [1.467, 10.311, 6.982], [2.9, 5.617, 6.027], [6.392, 8.9, 7.825], [5.436, 4.038, 6.111], [2.584, 5.32, 12.093], [0.576, 3.643, 16.884], [8.414, 1.874, 10.222], [0.161, 3.307, 6.079], [8.515, 2.015, 5.906], [4.998, 4.191, 12.436], [1.854, 0.298, 12.099], [0.336, 1.674, 10.619], [10.46, 5.08, 12.617], [7.912, 2.316, 13.223], [6.09, 1.621, 9.224], [7.073, 1.446, 6.337], [10.377, 5.223, 7.831], [4.625, 1.343, 8.535], [3.629, 8.592, 6.191], [8.64, 4.743, 9.805], [6.535, 8.962, 6.186], [9.963, 1.967, 6.609], [4.356, 5.309, 8.45], [1.594, 2.944, 12.596], [9.2, 5.596, 5.511], [1.455, 4.533, 12.942], [3.238, 10.138, 10.01], [4.82, 8.191, 11.698], [9.64, 10.074, 9.398], [1.372, 5.433, 5.559], [4.016, 4.548, 5.44], [2.956, 5.472, 7.652], [5.168, 4.098, 7.726], [2.117, 0.875, 8.056], [9.254, 2.201, 14.102], [3.246, 7.139, 5.619], [9.157, 5.873, 8.684], [7.419, 0.885, 12.688], [4.596, 7.161, 26.699], [7.947, 6.088, 22.787], [1.098, 9.975, 26.654], [6.306, 9.919, 22.561], [4.544, 8.985, 23.061], [1.098, 3.355, 25.164], [4.598, 8.607, 25.177], [5.634, 0.122, 20.05], [6.35, 4.77, 24.683], [1.027, 2.375, 21.35], [8.109, 3.515, 22.942], [4.253, 9.445, 18.011], [4.597, 3.354, 25.166], [3.739, 3.97, 20.686], [2.388, 8.154, 16.566], [6.35, 10.02, 24.693], [1.097, 4.721, 26.639], [8.095, 9.974, 26.654], [8.1, 4.722, 26.639], [2.848, 4.769, 24.683], [9.888, 1.237, 21.078], [6.308, 7.688, 18.244], [2.917, -0.259, 22.557], [8.095, 1.917, 26.695], [5.925, 0.476, 15.166], [8.095, 7.162, 26.698], [7.365, 5.623, 13.594], [6.347, 6.017, 26.269], [4.798, 8.656, 19.74], [4.596, 1.915, 26.697], [1.098, 8.608, 25.18], [9.795, -0.167, 22.565], [8.247, 2.401, 21.087], [2.848, 2.24, 24.882], [9.848, 7.494, 24.888], [8.097, 8.608, 25.178], [9.846, 10.021, 24.698], [6.44, 4.78, 22.511], [6.347, 7.494, 24.886], [2.847, 10.021, 24.695], [9.847, 6.015, 26.269], [9.846, 0.773, 26.278], [2.847, 6.016, 26.269], [1.245, 8.854, 22.907], [9.799, 4.855, 22.602], [1.097, 1.917, 26.694], [8.351, 7.575, 21.457], [6.347, 0.769, 26.276], [6.448, 8.434, 21.093], [6.978, 5.758, 18.766], [5.281, 1.971, 17.882], [4.822, 0.924, 22.644], [0.927, 3.639, 22.94], [4.637, 3.508, 23.068], [4.83, 5.997, 22.277], [9.846, 2.242, 24.884], [4.601, 9.973, 26.651], [6.101, 2.751, 21.21], [4.598, 4.72, 26.64], [7.009, 5.038, 20.586], [2.242, 6.212, 21.366], [1.112, 0.846, 22.747], [1.135, 7.884, 21.047], [9.848, 4.769, 24.682], [6.346, 2.241, 24.883], [8.096, 3.356, 25.165], [2.848, 7.495, 24.887], [4.432, 6.632, 19.702], [4.421, 3.633, 16.785], [2.847, 0.772, 26.277], [8.128, 8.902, 23.069], [1.097, 7.161, 26.698], [7.258, 8.646, 17.088], [1.742, 4.774, 14.525], [1.67, 0.003, 17.802], [8.196, 2.782, 16.569], [2.964, 1.574, 21.29], [5.187, 4.945, 15.167], [2.919, 9.603, 16.879], [3.271, 8.567, 12.017], [10.455, 1.433, 16.502], [4.749, 0.949, 12.773], [9.841, 9.015, 21.081], [6.763, 2.992, 14.195], [3.306, -0.132, 15.33], [9.207, 5.627, 13.818], [4.522, 2.45, 21.754], [10.227, 6.61, 21.816], [6.34, 0.976, 18.676], [7.839, 0.797, 22.315], [5.794, 4.599, 17.796], [9.58, 7.098, 14.23], [3.784, 5.66, 20.984], [1.358, 5.018, 16.246], [1.014, 2.26, 19.258], [2.878, 4.983, 16.986], [8.772, 5.462, 17.871], [9.795, 3.74, 20.933], [0.535, 7.346, 19.165], [9.546, 4.637, 15.164], [7.059, -0.169, 17.571], [2.806, 2.37, 17.297], [1.32, 1.738, 17.694], [8.996, 8.208, 17.187], [8.514, 7.152, 19.535], [9.562, 2.793, 15.802], [2.991, 9.042, 20.786], [6.052, 4.526, 13.834], [7.649, 1.9, 19.235], [6.747, 8.329, 15.637], [4.536, 0.928, 14.574], [4.235, 2.526, 15.099], [0.463, 6.343, 16.798], [9.733, 6.917, 18.101]]}, "notes_on_the_results": {"note": "This is one small cell. Its step scatters from cell to cell by 0.6 to 1.2 V, depending on the layer, so only the mean of many is a prediction. A state's shares are as the DFT code divides it among the atoms, and another division would give other shares. In 27 of the 111 cells in the mean, cutting 3 bonds or fewer would part the two films. The other 84 have a mean shift of −0.61 ± 0.08 V."}, "run_times": ["melt and quench of 2 cells with the learned potential PET-MAD, 64 runs (186 atoms): 2,496 to 8,073 s each on 4 vCPUs (AMD EPYC, Intel Xeon).", "r²SCAN relaxation, 127 runs (186 atoms): 136 to 1,476 s each on 16 vCPUs (AMD EPYC, Intel Xeon).", "HSE06 single point, 4 runs (186 atoms): 783 to 1,793 s each on 16 vCPUs (AMD EPYC, Intel Xeon)."]}